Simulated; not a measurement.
{"formula": "Ca3Y2Si3O12", "space_group": "Ia-3d", "property": "spin–orbit splittings at the band edges", "method": {"name": "r²SCAN with spin–orbit coupling", "program": "dft", "known_error": "In our tests on 11 semiconductors with no atom heavier than tellurium, r²SCAN's split-off energies were typically 5% under the measured ones (in Carrier and Wei, arXiv:cond-mat/0403409), while its gaps are usually too narrow, and its spin splittings have had only one test against measurement (Sakano et al., arXiv:1205.3005)."}, "notes": ["The bands, and so the gap, were made self-consistent with spin–orbit coupling, with no atom moved.", "The crystal has an inversion, which with time reversal keeps every level twofold, so no band's spins are split.", "The remaining notes are on the crystal's structure and ground state.", "The gap in r²SCAN is typically 20 to 30% too narrow, by our tests."], "values": {"r²SCAN_gap_without_the_coupling_eV": 4.49, "r²SCAN_gap_with_the_coupling_eV": 4.49, "valence_top_at": "Γ", "conduction_bottom_at": "Γ", "valence_spin_splitting_meV": 0, "valence_spin_splitting_coefficient_α_eV_Å": 0, "conduction_spin_splitting_meV": 0, "conduction_spin_splitting_coefficient_α_eV_Å": 0}, "structure": {"cell": {"a": 12.546}, "sites": [["Ca", "24c", 0.125, 0, 0.25], ["Y", "16a", 0, 0, 0], ["Si", "24d", 0.375, 0, 0.25], ["O", "96h", 0.0415, 0.0543, 0.6642]], "relaxed_in": "r²SCAN", "starting_structure": "a calculated one from the Materials Project"}, "ground_state": {"method": "r²SCAN", "program": "dft", "energy_above_hull_meV_per_atom": 19, "magnetic_order": "none"}, "notes_on_the_results": {"notes": ["Without the coupling, neither edge is a threefold level that lies clear of the other bands, so no split-off energy is given."]}, "run_times": {"this_property": ["r²SCAN+SOC single point with band energies (80 atoms, 3×3×3 k-mesh, with a search for the band edges over many further k-points): 48 s on 16 vCPUs (AMD EPYC)."]}}